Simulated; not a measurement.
{"formula": "Li6CaCl8", "space_group": "Fm-3m", "property": "electric field gradients and quadrupole couplings", "method": {"name": "r²SCAN", "program": "dft", "known_error": "In our tests on 74 crystals, 83 quadrupole couplings of various elements lay typically 10% from the measured ones, and within 25% four times in five, though small ones can be far off."}, "notes": ["The gradients are for atoms at rest. Vzz is the tensor's principal value of largest size. A coupling is the size of eQVzz/h, for the isotope's tabulated quadrupole moment Q (Stone, IAEA, INDC(NDS)-0833, 2021). A site's number counts its element's sites in the structure's order.", "The remaining notes are on the crystal's structure and ground state.", "The gap of a halide in r²SCAN is typically 25 to 35% too narrow, by our tests."], "caution": "Some of these results are doubtful; see the notes after them.", "values": {"sites": {"Li": {"Vzz_1e21_V_per_m2": -0.023, "asymmetry": 0.89, "isotope": "7Li", "quadrupole_coupling_size_MHz": 0.022, "highest_NQR_line_MHz": 0.013}, "Ca": {"Vzz_1e21_V_per_m2": 0.0}, "Cl1": {"Vzz_1e21_V_per_m2": 0.0}, "Cl2": {"Vzz_1e21_V_per_m2": -2.96, "asymmetry": 0.0, "Vzz_axis": "along ⟨100⟩ (towards a neighbouring Ca)", "isotope": "35Cl", "quadrupole_coupling_size_MHz": 5.85, "highest_NQR_line_MHz": 2.93}}}, "structure": {"cell": {"a": 10.447}, "sites": [["Li", "24d", 0, 0.25, 0.25], ["Ca", "4a", 0, 0, 0], ["Cl", "8c", 0.25, 0.25, 0.25], ["Cl", "24e", 0.2545, 0, 0]], "relaxed_in": "r²SCAN", "starting_structure": "a calculated one from the Alexandria database"}, "ground_state": {"method": "r²SCAN", "program": "dft", "energy_above_hull_meV_per_atom": 34, "magnetic_order": "none"}, "notes_on_the_results": {"notes": ["By Löwdin's projections, Cl2's p orbital along the axis of Vzz holds 1.88 electrons, and the two across it 1.89 each on average. These counts move charge from anions to cations, so they compare only between sites with like neighbours, and to about 0.03 electron. In our tests an imbalance of under 0.2 electron followed the gradient poorly.", "Where the asymmetry is near 1, Vzz's sign and axis say little."]}, "run_times": {"this_property": ["r²SCAN single point with electric field gradients (15 atoms, 5×5×5 k-mesh): 6 s on 4 vCPUs (Intel Xeon).", "r²SCAN single point (15 atoms, 5×5×5 k-mesh): 9 s on 4 vCPUs (Intel Xeon).", "Together these used 60 vCPU-seconds."]}}